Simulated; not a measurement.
{"formula": "NaAgSbBr6", "space_group": "P312", "property": "electric field gradients and quadrupole couplings", "method": {"name": "r²SCAN+rVV10", "program": "dft", "known_error": "In our tests on 74 crystals, none a known magnet or with a U, 83 quadrupole couplings lay typically 10% from the measured ones, but small ones can be far off, and in four salts with nearly degenerate d orbitals Fe's Mössbauer splittings were mostly 1.6 to 3 times too large."}, "notes": ["The gradients are for atoms at rest. Vzz is the tensor's principal value of largest size. A coupling is the size of eQVzz/h, for the isotope's tabulated quadrupole moment Q (Stone, IAEA, INDC(NDS)-0833, 2021).", "Spin–orbit coupling is left out, which can move the gradients at and beside Sb. In our tests it moved some heavy elements' by next to nothing, and Bi's in Bi₂Se₃ by over half.", "The gradients are those of the magnetic state, whose order, uneven filling of the orbitals or slight distortion can give a site a gradient or an asymmetry that the structure's symmetry forbids. Where it makes a site's atoms differ, the largest is given. An NQR line leaves out the hyperfine field of that order, which would split it.", "The remaining notes are on the crystal's structure and ground state.", "Without a U, r²SCAN+rVV10 can turn an insulating oxide or halide with moments into a metal.", "r²SCAN+rVV10 can give a metal moments that are too large, or that the real one lacks, and can choose the wrong order."], "caution": "Some of these results are doubtful; see the notes after them.", "values": {"sites": {"Na": {"Vzz_1e21_V_per_m2": -0.05, "asymmetry": 0.0, "isotope": "23Na", "quadrupole_coupling_size_MHz": 0.132, "highest_NQR_line_MHz": 0.066}, "Ag": {"Vzz_1e21_V_per_m2": 0.76, "asymmetry": 0.0}, "Sb": {"Vzz_1e21_V_per_m2": 0.38, "asymmetry": 0.0, "isotope": "121Sb", "quadrupole_coupling_size_MHz": 4.96, "highest_NQR_line_MHz": 1.49}, "Br": {"Vzz_1e21_V_per_m2": 36.9, "asymmetry": 0.47, "Vzz_axis": "towards a neighbouring Sb", "isotope": "79Br", "quadrupole_coupling_size_MHz": 276, "highest_NQR_line_MHz": 143}}}, "structure": {"cell": {"a": 7.009, "c": 6.382}, "sites": [["Na", "1a", 0, 0, 0], ["Ag", "1d", "1/3", "2/3", 0.5], ["Sb", "1f", "2/3", "1/3", 0.5], ["Br", "6l", 0.358, 0.013, 0.7459]], "relaxed_in": "r²SCAN+rVV10", "starting_structure": "a calculated one from the Alexandria database"}, "ground_state": {"method": "r²SCAN+rVV10", "program": "dft", "energy_above_hull_meV_per_atom": 53, "magnetic_order": "ferromagnetic", "kind_of_order_is_decided_in_this_method": false}, "notes_on_the_results": {"notes": ["By Löwdin's projections, Br's p orbital along the axis of Vzz holds 1.57 electrons, and the two across it 1.92 each on average. These counts move charge from anions to cations, so they compare only between sites with like neighbours, and to about 0.03 electron. In our tests such counts followed large changes of a gradient, but not always those of about 10%.", "At Na, Ag and Sb, a coarser mesh of k-points may change the gradient by up to a quarter, or by 0.04 × 10²¹ V/m² where it is small.", "The remaining notes are on the crystal's structure and ground state.", "The magnetic order is undecided, since no order with opposed spins was tried."]}, "run_times": {"this_property": ["r²SCAN+rVV10 single point with electric field gradients, 2 runs (9 atoms, spin-polarised): 57 s (810 k-points) and 99 s (1,872 k-points) on 16 vCPUs (Intel Xeon).", "r²SCAN+rVV10 single point (9 atoms, 392 k-points, spin-polarised): 47 s on 16 vCPUs (Intel Xeon).", "Together these used 54 vCPU-minutes."]}}